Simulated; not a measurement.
{"material": "amorphous SiO₂/largely crystalline HfO₂ with an oxide layer of 75% Yb and 25% Be", "family": "dipole layers between amorphous silica and largely crystalline hafnia", "design": {"dopant": "Be", "codopant": "Yb", "share": 75}, "added_cations_1e14_per_cm2": {"Be": 1.81, "Yb": 5.44}, "method": "Learned potentials made this structure. NEP89 quenched the two films, and PET-MAD relaxed them, and then, with every mass set to 25 u, melted the middle of the stack at 5000 K, held it at 3200 K for 4.5 ps, cooled it to 1400 K in 9 ps and then to 100 K, and relaxed it. r²SCAN in VASP at 420 eV (PAW, Γ point, dipole correction) then relaxed it for up to 12 steps, towards 0.12 eV/Å. Atoms tagged 0 stayed where the potentials put them, and those tagged 2 moved as one body. A threshold shift is the vacuum step of a blank, which is the same stack with a layer of HfO₂, less this stack's. The learned potential is poor for open 4f shells, so it melted Lu in place of Yb, and only the DFT relaxation tells the two apart. There Yb is trivalent, with its 4f electrons held in the core, so their levels are left out of the gap. Our DFT code has no PAW file of Eu, Gd or Yb with 4f in the core, so VASP calculated these cells. The undoped ones are our DFT code's.", "check_against_measurements": "This method missed its check: for six elements, differences between mean shifts were 0.32 V off, where 0.25 was allowed and predicting no change gives 0.44. That supports a large change's direction, and not its size. The other quantities are unchecked. No measured shift was compared for Be. No measured shift was compared for Yb.", "limits": "There is no silicon channel, gate metal or fixed charge, and the layer was put at the interface by hand. The potentials have no explicit long-range electrostatics. PET-MAD's energies favour large dipoles more than r²SCAN's do, so it probably exaggerates differences between layers. The slab's free faces can set its gap. The melt's height is fixed by an assumed volume for each oxide, which the added thickness mostly repeats.", "note": "This is one small glass. Its step scatters from glass to glass by 0.6 to 1.2 V, depending on the layer, so only the mean of many is a prediction. A state's shares are of its weight inside VASP's PAW spheres, and another division would give other shares.", "zero_of_the_shifts": "The blank only adds HfO₂ to HfO₂, which should shift nothing, yet its vacuum step lies 0.26 ± 0.05 V from that of the stack with no layer, for an unknown cause. So the zero of these shifts is unsure by about that much, and those from the blank were mostly more negative than the measured ones.", "threshold_shift_of_all_cells_V": {"mean": -0.31, "standard_error": 0.082, "cells": 125, "mean_from_the_stack_with_no_layer": -0.051}, "r2SCAN": {"vacuum_step_hafnia_less_silica_eV": -1.868, "slab_gap_eV": 3.853, "highest_filled_state_shares": {"O": 0.89, "Si": 0.0, "Hf": 0.06, "Yb": 0.05, "Be": 0.0}, "lowest_empty_state_shares": {"O": 0.14, "Si": 0.0, "Hf": 0.86, "Yb": 0.0, "Be": 0.0}, "threshold_shift_V": 0.842, "largest_force_left_eV_per_angstrom": 0.102, "dopants": {"Be": {"effective_coordination_number": 2.89, "oxygen_bond_angstrom": 1.548, "share_of_its_oxygens_on_Si": 0.4, "share_of_its_oxygens_on_Hf": 0.4}, "Yb": {"effective_coordination_number": 4.68, "oxygen_bond_angstrom": 2.18, "share_of_its_oxygens_on_Si": 0.46, "share_of_its_oxygens_on_Hf": 0.54}}, "Si_O_Si_bridges": 42, "oxygens_on_one_Si": 12, "O_O_bonds": 0}, "structure_from_the_learned_potentials": {"cell_angstrom": [10.5, 10.5, 29.0], "elements": "O Si O Si O O O O O O Si O Si O O O O Si O Si O O O Si O O Si O O O O Si Si Si O O Si O Si O O O O O O O Si Si Si O Si O Si Si O Si O O O O Si O Si Si O O O O O O Si O O Hf O O O O O O O Hf O O Hf O O Hf Hf Hf Hf O O O O O Hf O O O O O Hf O Hf Hf Hf O Hf O Hf Hf O O O Hf O Hf Hf O O O O Hf O O O O O O Hf O O Hf O O Hf O O Hf Hf O O O O O O Yb Yb O Be O O Yb Yb O O O O O Yb Yb Be", "tags": "1000110001011011010110111001100111110001110011100010011110000100000001001121121222111222111222112121122121211221121121122122122221122211211222111111111111111111111", "positions_angstrom": [[1.512, 3.546, 10.163], [8.499, 0.38, 6.675], [6.005, 5.307, 8.267], [9.253, 5.872, 7.21], [6.816, 3.774, 10.31], [6.256, 5.393, 12.355], [2.183, 1.842, 8.456], [8.112, 10.235, 8.118], [0.698, 2.908, 6.536], [5.877, 9.33, 9.871], [9.8, 2.844, 7.383], [0.292, 6.834, 10.424], [1.011, 2.086, 9.592], [5.594, 0.103, 7.649], [4.634, 0.771, 11.589], [9.237, 10.464, 12.162], [1.512, 9.627, 8.124], [8.344, 9.097, 12.1], [10.091, 1.973, 8.719], [9.214, 6.955, 10.104], [4.217, 4.09, 9.788], [7.318, 10.379, 5.663], [6.833, 0.951, 10.082], [2.904, 4.187, 10.734], [6.764, 9.689, 12.309], [7.854, 5.862, 6.378], [1.434, 7.113, 6.361], [1.069, 10.315, 13.26], [2.647, 8.16, 10.089], [1.994, 0.681, 6.095], [9.397, 4.352, 7.749], [1.635, 8.841, 13.688], [0.117, 0.783, 12.371], [9.332, 3.447, 13.739], [5.472, 6.744, 15.011], [2.584, 5.726, 11.146], [5.011, 2.874, 6.46], [5.503, 6.865, 6.16], [4.252, 7.87, 6.168], [8.45, 5.738, 10.828], [1.59, 7.882, 12.383], [0.804, 1.153, 10.92], [9.069, 6.907, 8.474], [4.816, 9.271, 5.452], [8.624, 8.374, 10.668], [3.318, 3.391, 12.113], [7.433, 4.687, 11.543], [2.5, 8.381, 8.516], [2.096, 2.129, 6.851], [8.59, 2.023, 6.653], [1.766, 7.125, 11.003], [5.71, 4.23, 5.879], [5.738, 3.947, 9.144], [6.191, 5.721, 16.044], [0.83, 7.9, 14.787], [5.919, 10.483, 11.083], [10.312, 4.698, 14.017], [1.685, 7.072, 7.98], [0.053, 6.23, 6.242], [9.991, 10.393, 6.369], [1.025, 9.971, 6.594], [5.514, 4.239, 15.819], [6.66, 10.376, 8.831], [6.28, 5.552, 6.666], [3.852, 8.416, 7.635], [5.303, 1.534, 5.578], [3.381, 3.003, 6.426], [5.571, 2.79, 8.005], [1.128, 8.597, 5.766], [10.394, 2.2, 13.228], [5.718, 0.02, 6.026], [2.946, 6.941, 5.675], [9.904, 7.982, 17.916], [10.111, 6.532, 19.311], [6.531, 9.246, 21.728], [6.958, 8.249, 18.708], [1.179, 5.237, 19.803], [6.529, 3.999, 21.73], [8.311, 0.49, 19.828], [8.282, 3.673, 23.54], [8.281, 8.924, 23.541], [4.779, 5.113, 22.023], [2.986, 5.29, 14.527], [1.338, 0.011, 19.861], [10.227, 1.283, 19.41], [10.03, 9.247, 21.725], [1.288, 1.231, 23.488], [8.28, 10.362, 22.015], [1.107, 3.933, 17.958], [3.181, 1.304, 19.363], [8.522, 3.853, 16.963], [10.033, 1.272, 21.534], [4.782, 1.231, 23.487], [3.027, 4.0, 21.73], [2.994, 4.835, 17.935], [1.702, 9.958, 16.252], [4.782, 10.361, 22.016], [4.959, 0.12, 19.923], [1.278, 3.671, 23.548], [10.028, 5.248, 17.632], [1.279, 7.759, 19.691], [6.53, 6.523, 21.538], [3.03, 7.777, 23.12], [3.74, 2.053, 17.42], [3.03, 2.524, 23.115], [4.771, 3.838, 17.946], [10.031, 2.526, 23.116], [1.099, 3.242, 16.207], [1.243, 9.17, 18.062], [1.276, 8.924, 23.542], [1.28, 5.111, 22.022], [3.421, 0.352, 16.044], [4.796, 2.623, 19.601], [3.033, 1.277, 21.528], [9.639, 2.832, 18.291], [2.899, 6.513, 19.303], [4.776, 3.671, 23.544], [6.362, 6.519, 19.474], [5.131, 9.241, 18.331], [10.033, 3.996, 21.729], [8.273, 1.234, 23.485], [1.51, 2.463, 19.28], [1.286, 6.483, 23.492], [1.279, 10.363, 22.015], [5.764, 5.862, 17.615], [3.035, 6.527, 21.536], [3.029, 9.251, 21.733], [10.03, 6.523, 21.538], [8.282, 6.483, 23.493], [3.177, 8.919, 14.217], [6.534, 1.503, 19.381], [6.528, 1.273, 21.529], [4.782, 8.92, 23.541], [6.531, 7.775, 23.12], [5.26, 0.392, 14.973], [8.236, 5.718, 19.797], [10.031, 7.779, 23.117], [4.774, 5.207, 19.848], [4.557, 7.724, 19.5], [6.528, 2.526, 23.113], [8.282, 5.113, 22.02], [4.78, 6.48, 23.497], [4.67, 8.885, 16.427], [5.364, 2.598, 13.302], [3.214, 1.853, 14.675], [8.287, 3.691, 12.53], [7.888, 8.715, 15.772], [6.083, 8.982, 14.682], [1.77, 3.562, 14.311], [3.228, 10.141, 18.194], [4.754, 1.655, 14.303], [6.888, 3.178, 18.077], [2.429, 7.435, 17.523], [4.854, 4.602, 13.667], [3.114, 7.208, 15.535], [10.171, 0.062, 17.883], [8.639, 3.033, 15.18], [8.524, 8.046, 13.292], [7.825, 5.667, 15.997], [6.487, 0.255, 17.842], [8.338, 9.502, 17.656], [9.315, 7.206, 15.017], [4.439, 2.186, 12.152]]}, "structure_after_r2SCAN": {"cell_angstrom": [10.5, 10.5, 29.0], "elements": "O Si O Si O O O O O O Si O Si O O O O Si O Si O O O Si O O Si O O O O Si Si Si O O Si O Si O O O O O O O Si Si Si O Si O Si Si O Si O O O O Si O Si Si O O O O O O Si O O Hf O O O O O O O Hf O O Hf O O Hf Hf Hf Hf O O O O O Hf O O O O O Hf O Hf Hf Hf O Hf O Hf Hf O O O Hf O Hf Hf O O O O Hf O O O O O O Hf O O Hf O O Hf O O Hf Hf O O O O O O Yb Yb O Be O O Yb Yb O O O O O Yb Yb Be", "tags": "1000110001011011010110111001100111110001110011100010011110000100000001001121121222111222111222112121122121211221121121122122122221122211211222111111111111111111111", "positions_angstrom": [[1.502, 3.526, 10.163], [8.499, 0.38, 6.675], [6.005, 5.307, 8.267], [9.253, 5.872, 7.21], [6.875, 3.773, 10.255], [6.449, 5.403, 12.291], [2.183, 1.842, 8.456], [8.112, 10.235, 8.118], [0.698, 2.908, 6.536], [5.903, 9.304, 9.858], [9.8, 2.844, 7.383], [0.358, 6.939, 10.438], [1.014, 2.068, 9.575], [5.594, 0.103, 7.649], [4.595, 0.677, 11.579], [9.333, 10.426, 12.12], [1.512, 9.627, 8.124], [8.407, 9.094, 12.046], [10.091, 1.973, 8.719], [9.286, 6.949, 10.085], [4.234, 4.065, 9.801], [7.318, 10.379, 5.663], [6.801, 0.96, 10.078], [2.904, 4.156, 10.717], [6.84, 9.697, 12.26], [7.854, 5.862, 6.378], [1.434, 7.113, 6.361], [1.199, 10.283, 13.182], [2.714, 8.159, 10.077], [1.994, 0.681, 6.095], [9.397, 4.352, 7.749], [1.82, 8.863, 13.67], [0.228, 0.724, 12.302], [9.534, 3.412, 13.611], [5.743, 6.744, 14.834], [2.61, 5.699, 11.099], [5.011, 2.874, 6.46], [5.503, 6.865, 6.16], [4.252, 7.87, 6.168], [8.624, 5.664, 10.774], [1.799, 7.836, 12.416], [0.882, 1.068, 10.845], [9.069, 6.907, 8.474], [4.816, 9.271, 5.452], [8.633, 8.338, 10.639], [3.323, 3.342, 12.09], [7.58, 4.638, 11.466], [2.5, 8.381, 8.516], [2.096, 2.129, 6.851], [8.59, 2.023, 6.653], [1.849, 7.13, 11.003], [5.71, 4.23, 5.879], [5.738, 3.947, 9.144], [6.483, 5.711, 15.836], [1.028, 7.926, 14.766], [5.916, 10.454, 11.068], [10.56, 4.636, 13.83], [1.685, 7.072, 7.98], [0.053, 6.23, 6.242], [9.991, 10.393, 6.369], [1.025, 9.971, 6.594], [5.797, 4.233, 15.613], [6.66, 10.376, 8.831], [6.28, 5.552, 6.666], [3.852, 8.416, 7.635], [5.303, 1.534, 5.578], [3.381, 3.003, 6.426], [5.571, 2.79, 8.005], [1.128, 8.597, 5.766], [10.543, 2.14, 13.13], [5.718, 0.02, 6.026], [2.946, 6.941, 5.675], [10.214, 8.035, 17.723], [10.453, 6.569, 19.079], [6.874, 9.294, 21.473], [7.275, 8.296, 18.548], [1.512, 5.276, 19.576], [6.872, 4.047, 21.474], [8.642, 0.523, 19.584], [8.625, 3.721, 23.285], [8.624, 8.972, 23.286], [5.122, 5.161, 21.768], [3.221, 5.282, 14.409], [1.68, 0.048, 19.627], [10.577, 1.338, 19.182], [10.373, 9.295, 21.469], [1.631, 1.278, 23.232], [8.623, 10.41, 21.759], [1.448, 3.97, 17.757], [3.517, 1.33, 19.106], [8.856, 3.904, 16.821], [10.376, 1.32, 21.278], [5.125, 1.278, 23.232], [3.37, 4.048, 21.475], [3.328, 4.871, 17.72], [1.96, 10.025, 16.065], [5.125, 10.408, 21.76], [5.28, 0.152, 19.689], [1.621, 3.718, 23.293], [10.376, 5.307, 17.403], [1.617, 7.789, 19.466], [6.874, 6.571, 21.283], [3.373, 7.824, 22.864], [4.07, 2.086, 17.203], [3.373, 2.572, 22.86], [5.083, 3.841, 17.726], [10.374, 2.574, 22.86], [1.355, 3.229, 16.042], [1.558, 9.213, 17.847], [1.619, 8.972, 23.287], [1.623, 5.159, 21.767], [3.719, 0.306, 15.796], [5.115, 2.649, 19.377], [3.376, 1.325, 21.272], [9.966, 2.921, 18.158], [3.237, 6.548, 19.076], [5.119, 3.719, 23.288], [6.694, 6.55, 19.236], [5.454, 9.266, 18.113], [10.376, 4.044, 21.474], [8.616, 1.282, 23.23], [1.851, 2.484, 19.034], [1.63, 6.531, 23.236], [1.622, 10.411, 21.759], [6.082, 5.87, 17.405], [3.378, 6.574, 21.28], [3.372, 9.299, 21.478], [10.373, 6.57, 21.283], [8.625, 6.53, 23.238], [3.38, 8.995, 14.148], [6.849, 1.543, 19.153], [6.872, 1.321, 21.274], [5.125, 8.968, 23.286], [6.874, 7.822, 22.864], [5.576, 0.388, 14.776], [8.576, 5.747, 19.552], [10.374, 7.827, 22.862], [5.113, 5.246, 19.63], [4.888, 7.741, 19.257], [6.871, 2.573, 22.858], [8.625, 5.16, 21.765], [5.124, 6.528, 23.242], [4.994, 8.861, 16.232], [5.546, 2.587, 13.052], [3.508, 1.843, 14.491], [8.442, 3.638, 12.44], [8.153, 8.744, 15.732], [6.436, 8.979, 14.535], [1.991, 3.571, 14.131], [3.564, 10.167, 17.945], [5.068, 1.645, 14.124], [7.214, 3.224, 17.894], [2.759, 7.476, 17.323], [5.042, 4.561, 13.524], [3.455, 7.206, 15.372], [10.508, 0.121, 17.677], [8.887, 3.026, 15.082], [8.551, 8.084, 13.287], [8.116, 5.667, 15.803], [6.79, 0.292, 17.631], [8.657, 9.591, 17.559], [9.525, 7.28, 14.991], [4.429, 2.11, 12.102]]}, "run_times": ["melt and quench of 2 cells with the learned potential PET-MAD, 64 runs (163 atoms): 3,358 to 9,322 s each on 4 vCPUs (AMD EPYC).", "r²SCAN relaxation in VASP, 128 runs (163 atoms): 1,114 to 22,033 s each on 16 vCPUs (AMD EPYC, Intel Xeon).", "HSE06 single point in VASP, 4 runs (163 atoms): 1,211 to 2,397 s each on 16 vCPUs (AMD EPYC, Intel Xeon)."]}